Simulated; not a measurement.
{"formula": "Na2B2O4(OH)4·6H2O", "space_group": "P-1", "property": "dielectric response", "method": {"name": "r²SCAN perturbation theory for the field, and r²SCAN+rVV10 finite displacements for the vibrations, at 0 K", "program": "dft"}, "notes": ["Harmonic stretches of bonds to H lie several per cent above the real ones.", "Any group that turns in the real crystal, and would add to the static permittivity, is held here in one orientation.", "The indices and the reflectance, at normal incidence, hold well below the gap and above the vibrations, and the polarisability is by Clausius and Mossotti's relation. A single permittivity is a mean over directions, and the single index and the reflectance follow from the mean electronic permittivity. The principal indices are listed lowest first, and the birefringence is their spread.", "Tensors have x along a and y in the plane of a and b, and a Born tensor is that of the atom at its site's listed position, with a row for each direction of the field. An element's sites are numbered in the structure's order.", "The listed frequencies are harmonic, at Γ and transverse, with each degenerate set given once. Stability away from Γ wasn't calculated.", "The remaining notes are on the crystal's structure and ground state.", "The gap in r²SCAN+rVV10 is typically 20 to 30% too narrow, by our tests."], "structure": {"cell": {"a": 6.579, "b": 6.925, "c": 7.149, "alpha": 70.27, "beta": 79.7, "gamma": 65.02}, "sites": [["Na", "1a", 0, 0, 0], ["Na", "1d", 0.5, 0, 0], ["H", "2i", 0.009, 0.6703, 0.499], ["H", "2i", 0.0945, 0.1797, 0.2587], ["H", "2i", 0.1215, 0.5332, 0.2], ["H", "2i", 0.2453, 0.9262, 0.3313], ["H", "2i", 0.3337, 0.5916, 0.1596], ["H", "2i", 0.3342, 0.1288, 0.6463], ["H", "2i", 0.3187, 0.9005, 0.6795], ["H", "2i", 0.3178, 0.4698, 0.9212], ["B", "2i", 0.3087, 0.5089, 0.6305], ["O", "2i", 0.0642, 0.5975, 0.6321], ["O", "2i", 0.1877, 0.0509, 0.2115], ["O", "2i", 0.2017, 0.6126, 0.0975], ["O", "2i", 0.2844, 0.0163, 0.7429], ["O", "2i", 0.3672, 0.7094, 0.5354], ["O", "2i", 0.3884, 0.3647, 0.4969], ["O", "2i", 0.3962, 0.3866, 0.8241]], "relaxed_in": "r²SCAN+rVV10", "starting_structure": "a measured one from the Crystallography Open Database"}, "values": {"static_permittivity": 5.05, "electronic_permittivity": 2.23, "ionic_permittivity": 2.81, "refractive_index": 1.49, "principal_refractive_indices": [1.46, 1.479, 1.542], "birefringence": 0.082, "reflectance_below_the_gap": 0.039, "electronic_polarisability_Å3_per_formula_unit": 19.3, "static_permittivity_tensor": [[5.29, 0.33, -0.16], [0.33, 6.04, 0.07], [-0.16, 0.07, 3.81]], "electronic_permittivity_tensor": [[2.33, -0.06, -0.06], [-0.06, 2.21, 0.04], [-0.06, 0.04, 2.16]], "born_charges_e": [{"site": "Na1", "mean": 1.05, "tensor": [[1.03, -0.03, -0.03], [-0.02, 1.03, -0.01], [-0.01, 0.02, 1.11]]}, {"site": "Na2", "mean": 1.05, "tensor": [[0.98, 0.03, -0.03], [0.01, 1.03, -0.05], [-0.01, -0.06, 1.16]]}, {"site": "H1", "mean": 0.43, "tensor": [[0.54, 0, 0.11], [-0.01, 0.47, -0.01], [0.05, 0, 0.3]]}, {"site": "H2", "mean": 0.58, "tensor": [[0.42, -0.21, -0.09], [-0.13, 0.96, 0.22], [-0.05, 0.2, 0.35]]}, {"site": "H3", "mean": 0.57, "tensor": [[0.81, 0.13, -0.35], [0.06, 0.35, -0.04], [-0.31, -0.08, 0.54]]}, {"site": "H4", "mean": 0.58, "tensor": [[0.38, -0.17, 0.23], [-0.13, 0.71, -0.47], [0.13, -0.36, 0.66]]}, {"site": "H5", "mean": 0.55, "tensor": [[0.93, 0.05, 0.16], [0.04, 0.33, 0.01], [0.17, 0.02, 0.39]]}, {"site": "H6", "mean": 0.58, "tensor": [[0.62, 0.36, -0.24], [0.29, 0.69, -0.31], [-0.15, -0.27, 0.44]]}, {"site": "H7", "mean": 0.55, "tensor": [[0.35, 0.09, 0.08], [0.18, 0.91, 0.27], [0.1, 0.23, 0.39]]}, {"site": "H8", "mean": 0.63, "tensor": [[0.35, -0.04, -0.08], [-0.03, 0.63, 0.39], [-0.06, 0.51, 0.91]]}, {"site": "B", "mean": 2.05, "tensor": [[2.08, -0.06, -0.17], [0, 1.89, 0.14], [0.05, -0.21, 2.19]]}, {"site": "O1", "mean": -1.32, "tensor": [[-1.89, 0.32, 0.19], [0.3, -1.25, -0.18], [0.16, -0.07, -0.83]]}, {"site": "O2", "mean": -1.06, "tensor": [[-0.93, 0.2, -0.06], [0.14, -1.31, 0.17], [-0.03, 0.09, -0.95]]}, {"site": "O3", "mean": -1.08, "tensor": [[-1.23, -0.04, 0.1], [-0.01, -0.93, -0.19], [0.08, -0.25, -1.06]]}, {"site": "O4", "mean": -1.07, "tensor": [[-1.04, -0.19, 0.05], [-0.22, -1.27, 0.11], [-0.01, 0.06, -0.89]]}, {"site": "O5", "mean": -0.91, "tensor": [[-0.61, -0.23, 0.01], [-0.15, -1.23, 0.1], [0.08, 0.23, -0.9]]}, {"site": "O6", "mean": -0.81, "tensor": [[-0.63, -0.2, 0.19], [-0.3, -0.98, -0.07], [0.04, 0, -0.83]]}, {"site": "O7", "mean": -1.33, "tensor": [[-1.15, -0.01, -0.09], [0, -1.0, -0.1], [-0.23, -0.07, -1.83]]}], "infrared_active_frequencies_cm-1": [42, 113, 127, 136, 138, 157, 163, 170, 184, 207, 231, 248, 267, 289, 298, 301, 311, 353, 405, 428, 495, 527, 557, 625, 641, 664, 684, 712, 742, 762, 799, 819, 850, 884, 915, 939, 991, 1060, 1194, 1285, 1618, 1659, 1673, 3322, 3384, 3410, 3467, 3498, 3513, 3548, 3722], "permittivity_that_each_adds": [0.46, 0.23, 0.08, 0.06, 0.16, 0.06, 0.27, 0.03, 0.16, 0.06, 0.0, 0.11, 0.02, 0.07, 0.07, 0.0, 0.03, 0.01, 0.09, 0.04, 0.06, 0.02, 0.01, 0.1, 0.02, 0.02, 0.1, 0.06, 0.01, 0.03, 0.01, 0.01, 0.0, 0.02, 0.02, 0.05, 0.04, 0.07, 0.03, 0.01, 0.0, 0.01, 0.0, 0.02, 0.01, 0.01, 0.01, 0.0, 0.03, 0.01, 0.0], "other_optical_frequencies_cm-1": [98, 108, 125, 139, 166, 185, 192, 198, 214, 234, 251, 269, 291, 328, 378, 434, 486, 503, 510, 551, 591, 632, 667, 677, 695, 741, 743, 779, 793, 843, 876, 926, 978, 1032, 1066, 1191, 1284, 1621, 1667, 1704, 3279, 3378, 3414, 3480, 3501, 3508, 3553, 3718], "highest_polar_longitudinal_frequency_cm-1": 3728}, "measured": ["The measured highest Raman-active phonon that isn't an LO mode is 3590 cm⁻¹, at -150 °C, by Raman spectroscopy, on a powder (Jones, thesis, 1979).", "A measured frequency includes anharmonicity, which a harmonic one leaves out, and a mode that the measurement doesn't see can lie higher."], "ground_state": {"method": "r²SCAN+rVV10", "program": "dft", "energy_above_hull_meV_per_atom": 40, "magnetic_order": "none"}, "notes_on_the_results": {"notes": ["Light that passes straight through the layers has indices of 1.462 and 1.526, which differ by 0.063.", "For a field straight across the layers the static permittivity is 5.47. Of the 2.81 that the ions add to the mean permittivity, 0.46 comes from the vibration at 42 cm⁻¹ (kinetic energy 78% O and 15% Na), 0.27 from that at 163 cm⁻¹ (57% Na and 39% O) and 0.23 from that at 113 cm⁻¹ (67% O and 23% Na). The polar vibrations' mean frequency, weighted by what each adds and taken over inverse squares, is 94 cm⁻¹.", "The lowest optical vibration's kinetic energy is 78% O and 15% Na, and the highest one's 94% H.", "The structure's symmetry forbids piezoelectricity.", "The remaining notes are on the crystal's structure and ground state.", "Its volume ends 6% smaller than in the measured structure from which it began. The calculation leaves out thermal and zero-point expansion."], "on_the_method": {"known_error": "In our tests against measurements, in r²SCAN, electronic permittivities of main-group and closed-shell compounds were typically 4% too high (65 crystals), and static ones under 20 were 4% off (85, mostly measured at room temperature), but no tested crystal was molecular or hydrogen-bonded."}}, "run_times": {"this_property": ["r²SCAN+rVV10 finite-difference Γ-point phonons with their ground state (34 atoms, 48 k-points): 19 min on 16 vCPUs (Intel Xeon).", "r²SCAN DFPT permittivity and Born charges with their ground state (34 atoms, 48 k-points, further k-points of its own for the field's response): 9 s on 16 vCPUs (AMD EPYC).", "Together these used 5.2 vCPU-hours."]}}